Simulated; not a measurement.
{"formula": "IrAuZn", "space_group": "P4/nmm", "property": "optical response and colour of a metal", "method": {"name": "r²SCAN", "program": "dft", "known_error": "In our tests on 21 metals, its reflectance near 633 nm missed the measured one by 4 percentage points in the median, but by 19 to 28 in copper, TiN and AuAl₂, and in an earlier test by 38 in VN."}, "notes": ["The spectrum is that of independent particles, without local fields or spin–orbit coupling. The free electrons' damping isn't calculated, but taken as 0.1 eV. The transitions between bands are smeared by 0.1 eV, and their lifetimes, which would smooth peaks and dips, are left out.", "A reflectance is a flat surface's at normal incidence, and the colour is that of its mirror reflection in daylight. They and ε are means over polarisations. The film is free-standing and has that mean ε, and the sunlight is AM1.5G. The sphere is far smaller than the wavelength, and a value for a range is a mean over photon energy.", "r²SCAN puts the filled d bands of Au too high, so any transitions from them begin too low, in a true metal by some tenths of an eV.", "The lowest plasmon is taken as the first energy at which ε₁ rises through zero with an ε₂ under 2, or under 5 if that zero is sharp."], "structure": {"origin_choice": 2, "cell": {"a": 2.775, "c": 11.774}, "sites": [["Ir", "2c", 0.25, 0.25, 0.0769], ["Au", "2c", 0.25, 0.25, 0.3992], ["Zn", "2c", 0.25, 0.25, 0.768]], "relaxed_in": "r²SCAN", "starting_structure": "a calculated one from the Alexandria database"}, "values": {"unscreened_plasma_energy_of_free_electrons_eV": 5.74, "least_unscreened_plasma_energy_over_polarisations_eV": 3.74, "polarisation_of_plasmon_and_onset": "across c", "lowest_plasmon_eV": null, "interband_onset_eV": null, "reflectance_percent": {"450 nm": 59, "550 nm": 63, "633 nm": 65, "650 nm": 65}, "permittivity_at_633_nm": {"ε1": -8.5, "ε2": 27}, "interband_ε2": {"0.5 eV": 45, "0.75 eV": 33, "1 eV": 43, "1.25 eV": 31, "1.5 eV": 36, "2 eV": 26, "3 eV": 15, "5 eV": 7.0}, "plasmonic_quality_−ε1/ε2_at_633_nm": 0.31, "colour_CIELAB": {"L*": 83, "a*": 0, "b*": 4, "C*": 4}, "sunlight_absorbed_by_an_opaque_piece_percent": 34, "daylight_through_a_10_nm_film_percent": 18, "width_of_hyperbolic_range_eV": 0.0, "absorption_of_a_small_sphere_in_water_um2_per_um3": {"400 to 700 nm": 14, "700 to 1350 nm": 3.9}, "mean_interband_ε2_from_800_to_2500_nm": 36}, "ground_state": {"method": "r²SCAN", "program": "dft", "energy_above_hull_meV_per_atom": 26, "magnetic_order": "none"}, "notes_on_the_results": {"notes": ["The free electrons' plasma energy is 5.74 eV (6.5 across c and 3.7 along c). The plasmon is given for light polarised across c, where the crystal conducts best. That polarisation's ε₁ first rises through zero at 10.50 eV, but with an ε₂ of 2.9 that is too damped to count as a plasmon. With such a loss a zero counts only if its width is under a fifth of its energy, and this one's width is more than that energy. That polarisation has no plasmon up to 24 eV.", "For light polarised across c, the ε₂ of the transitions between bands is already over 1 at 0.3 eV, the lowest energy that is looked at, so no onset is given.", "At 633 nm, depending on the polarisation, it reflects 66% across c and 63% along c, a contrast of 3 points.", "The absorption of a small sphere of it in water has no strong, clear peak between 0.5 and 5 eV, but rises to 71 μm² per μm³ by 5 eV. The sphere's plasmon needs ε₁ near −3.5 and a small ε₂.", "From 0.53 eV to 1.02 eV, ε₁ is negative for one polarisation and positive for another, and that is the widest of several such stretches. But to count as hyperbolic it has to be larger in size than ε₂ in both, and no such range is 0.05 eV wide. Within that stretch it comes nearest at 0.68 eV, where ε is −78 + 34i across c and 28 + 57i along c."]}, "run_times": {"this_property": ["r²SCAN single point with independent-particle optics (6 atoms, 676 k-points, 338-point k-mesh for the optics, 89 bands, k·p interpolation between the k-points): 55 s on 4 vCPUs (AMD EPYC)."]}}